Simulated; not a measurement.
{"series": "Ions by the loss of OH from InMeₙ(OH), in the gas", "what_changes": "the number of Me ligands, n", "about": "These values are gathered from the members' own records, and the series may have further members that aren't given here. A pair of members is compared in the methods that have both. The methods disagree on it if two put it in opposite orders, each by more than any stated margin, and it's otherwise too close to tell if one is within that margin. Signs are counted likewise. A percentage is null where the mean size is within the margin. Agreement between methods doesn't show that they're right.", "quantities": [{"quantity": "the threshold at 0 K of dissociative attachment, with the electron on what is lost, in eV", "methods_and_checks": ["A threshold is the least energy that an electron has to bring for the parts at rest, with no barrier or resonance calculated, and a negative one means that the step gives out energy. Single points in PySCF, in a triple-zeta basis with diffuse functions (quadruple zeta for CCSD(T)), on ωB97X-D3(BJ) structures, with a shared spin–orbit shift and, unless the value is vertical, zero-point energy. A member may never have been made. Each ion has the lowest form that any start reached. Other isomers weren't searched for, and may lie lower. Thresholds of attachment aren't checked against measurements."], "members": [{"member": "e⁻ + In(OH) → In + OH⁻", "ωB97M-V": 2.29, "PBE0-D3(BJ)": 2.3, "r²SCAN-D4": 2.35, "B2GP-PLYP-D3(BJ)": 2.3, "CCSD(T)": 2.27}, {"member": "e⁻ + InMe(OH) → InMe + OH⁻", "ωB97M-V": 0.73, "PBE0-D3(BJ)": 0.85, "r²SCAN-D4": 0.97, "B2GP-PLYP-D3(BJ)": 0.68, "CCSD(T)": 0.65}, {"member": "e⁻ + InMe2(OH) → InMe2 + OH⁻", "ωB97M-V": 2.29, "PBE0-D3(BJ)": 2.25, "r²SCAN-D4": 2.24, "B2GP-PLYP-D3(BJ)": 2.23, "CCSD(T)": 2.27}], "agreement": {"margin": 0.05, "all methods": {"on_each_member's_sign": {"agree": 3, "disagree": 0}, "on_each_pair's_order": {"agree": 2, "disagree": 0, "too_close_to_tell": 1}}, "PBE0-D3(BJ) against ωB97M-V": {"on_each_member's_sign": {"agree": 3, "disagree": 0}, "on_each_pair's_order": {"agree": 2, "disagree": 0, "too_close_to_tell": 1}, "mean_difference": 0.03, "mean_absolute_difference_as_percent_of_the_mean_size": 3.2, "mean_absolute_difference_in_changes_between_members_as_percent_of_their_mean_size": 10.3}, "r²SCAN-D4 against ωB97M-V": {"on_each_member's_sign": {"agree": 3, "disagree": 0}, "on_each_pair's_order": {"agree": 2, "disagree": 0, "too_close_to_tell": 1}, "mean_difference": 0.0833, "mean_absolute_difference_as_percent_of_the_mean_size": 6.6, "mean_absolute_difference_in_changes_between_members_as_percent_of_their_mean_size": 18.6}, "B2GP-PLYP-D3(BJ) against ωB97M-V": {"on_each_member's_sign": {"agree": 3, "disagree": 0}, "on_each_pair's_order": {"agree": 2, "disagree": 0, "too_close_to_tell": 1}, "mean_difference": -0.0333, "mean_absolute_difference_as_percent_of_the_mean_size": 2.3, "mean_absolute_difference_in_changes_between_members_as_percent_of_their_mean_size": 4.5}, "CCSD(T) against ωB97M-V": {"on_each_member's_sign": {"agree": 3, "disagree": 0}, "on_each_pair's_order": {"agree": 2, "disagree": 0, "too_close_to_tell": 1}, "mean_difference": -0.04, "mean_absolute_difference_as_percent_of_the_mean_size": 2.3, "mean_absolute_difference_in_changes_between_members_as_percent_of_their_mean_size": 3.8}}}, {"quantity": "the threshold at 0 K of dissociative ionisation, in eV", "methods_and_checks": ["A threshold is the least energy that an electron has to bring for the parts at rest, with no barrier or resonance calculated, and a negative one means that the step gives out energy. Single points in PySCF, in a triple-zeta basis with diffuse functions (quadruple zeta for CCSD(T)), on ωB97X-D3(BJ) structures, with a shared spin–orbit shift and, unless the value is vertical, zero-point energy. A member may never have been made. Each ion has the lowest form that any start reached. Other isomers weren't searched for, and may lie lower. The check that follows covers only the members that are marked as within it. On 16 measured thresholds of dissociative ionisation (of halomethanes, three hydrides and three carbonyls), ωB97M-V is off by a mean of 0.25 eV (2.1%), which passes the limit of 3% that was set beforehand, as do its trends."], "members": [{"member": "e⁻ + In(OH) → In⁺ + OH + 2 e⁻", "ωB97M-V": 9.76, "PBE0-D3(BJ)": 9.7, "r²SCAN-D4": 9.88, "B2GP-PLYP-D3(BJ)": 9.77, "CCSD(T)": 9.8}, {"member": "e⁻ + InMe(OH) → InMe⁺ + OH + 2 e⁻", "ωB97M-V": 9.84, "PBE0-D3(BJ)": 9.71, "r²SCAN-D4": 9.84, "B2GP-PLYP-D3(BJ)": 9.74, "CCSD(T)": 9.85}, {"member": "e⁻ + InMe2(OH) → InMe2⁺ + OH + 2 e⁻", "ωB97M-V": 9.81, "PBE0-D3(BJ)": 9.64, "r²SCAN-D4": 9.75, "B2GP-PLYP-D3(BJ)": 9.76, "CCSD(T)": 9.9}], "agreement": {"margin": 0.05, "all methods": {"on_each_member's_sign": {"agree": 3, "disagree": 0}, "on_each_pair's_order": {"agree": 0, "disagree": 1, "too_close_to_tell": 2}}, "PBE0-D3(BJ) against ωB97M-V": {"on_each_member's_sign": {"agree": 3, "disagree": 0}, "on_each_pair's_order": {"agree": 0, "disagree": 0, "too_close_to_tell": 3}, "mean_difference": -0.12, "mean_absolute_difference_as_percent_of_the_mean_size": 1.2, "mean_absolute_difference_in_changes_between_members_as_percent_of_their_mean_size": 137.5}, "r²SCAN-D4 against ωB97M-V": {"on_each_member's_sign": {"agree": 3, "disagree": 0}, "on_each_pair's_order": {"agree": 0, "disagree": 0, "too_close_to_tell": 3}, "mean_difference": 0.02, "mean_absolute_difference_as_percent_of_the_mean_size": 0.6, "mean_absolute_difference_in_changes_between_members_as_percent_of_their_mean_size": 225.0}, "B2GP-PLYP-D3(BJ) against ωB97M-V": {"on_each_member's_sign": {"agree": 3, "disagree": 0}, "on_each_pair's_order": {"agree": 0, "disagree": 0, "too_close_to_tell": 3}, "mean_difference": -0.0467, "mean_absolute_difference_as_percent_of_the_mean_size": 0.5, "mean_absolute_difference_in_changes_between_members_as_percent_of_their_mean_size": 137.5}, "CCSD(T) against ωB97M-V": {"on_each_member's_sign": {"agree": 3, "disagree": 0}, "on_each_pair's_order": {"agree": 0, "disagree": 0, "too_close_to_tell": 3}, "mean_difference": 0.0467, "mean_absolute_difference_as_percent_of_the_mean_size": 0.5, "mean_absolute_difference_in_changes_between_members_as_percent_of_their_mean_size": 100.0}}}, {"quantity": "the threshold at 0 K of dissociative attachment, with the electron on what remains, in eV", "methods_and_checks": ["A threshold is the least energy that an electron has to bring for the parts at rest, with no barrier or resonance calculated, and a negative one means that the step gives out energy. Single points in PySCF, in a triple-zeta basis with diffuse functions (quadruple zeta for CCSD(T)), on ωB97X-D3(BJ) structures, with a shared spin–orbit shift and, unless the value is vertical, zero-point energy. A member may never have been made. Each ion has the lowest form that any start reached. Other isomers weren't searched for, and may lie lower. Thresholds of attachment aren't checked against measurements."], "members": [{"member": "e⁻ + In(OH) → In⁻ + OH", "note": "One determinant may give only part of the spin–orbit lowering of the free In⁻, so thresholds that produce it may be too high.", "ωB97M-V": 3.76, "PBE0-D3(BJ)": 3.51, "r²SCAN-D4": 3.51, "B2GP-PLYP-D3(BJ)": 3.8, "CCSD(T)": 3.74}, {"member": "e⁻ + InMe(OH) → InMe⁻ + OH", "ωB97M-V": 2.34, "PBE0-D3(BJ)": 2.2, "r²SCAN-D4": 2.29, "B2GP-PLYP-D3(BJ)": 2.31, "CCSD(T)": 2.28}, {"member": "e⁻ + InMe2(OH) → InMe2⁻ + OH", "ωB97M-V": 2.76, "PBE0-D3(BJ)": 2.68, "r²SCAN-D4": 2.68, "B2GP-PLYP-D3(BJ)": 2.74, "CCSD(T)": 2.73}], "agreement": {"margin": 0.05, "all methods": {"on_each_member's_sign": {"agree": 3, "disagree": 0}, "on_each_pair's_order": {"agree": 3, "disagree": 0}}, "PBE0-D3(BJ) against ωB97M-V": {"on_each_member's_sign": {"agree": 3, "disagree": 0}, "on_each_pair's_order": {"agree": 3, "disagree": 0}, "mean_difference": -0.157, "mean_absolute_difference_as_percent_of_the_mean_size": 5.3, "mean_absolute_difference_in_changes_between_members_as_percent_of_their_mean_size": 12.0}, "r²SCAN-D4 against ωB97M-V": {"on_each_member's_sign": {"agree": 3, "disagree": 0}, "on_each_pair's_order": {"agree": 3, "disagree": 0}, "mean_difference": -0.127, "mean_absolute_difference_as_percent_of_the_mean_size": 4.3, "mean_absolute_difference_in_changes_between_members_as_percent_of_their_mean_size": 14.1}, "B2GP-PLYP-D3(BJ) against ωB97M-V": {"on_each_member's_sign": {"agree": 3, "disagree": 0}, "on_each_pair's_order": {"agree": 3, "disagree": 0}, "mean_difference": -0.00333, "mean_absolute_difference_as_percent_of_the_mean_size": 1.0, "mean_absolute_difference_in_changes_between_members_as_percent_of_their_mean_size": 4.9}, "CCSD(T) against ωB97M-V": {"on_each_member's_sign": {"agree": 3, "disagree": 0}, "on_each_pair's_order": {"agree": 3, "disagree": 0}, "mean_difference": -0.0367, "mean_absolute_difference_as_percent_of_the_mean_size": 1.2, "mean_absolute_difference_in_changes_between_members_as_percent_of_their_mean_size": 2.8}}}]}